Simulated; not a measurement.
{"series": "Quadrupole couplings: oxygen vacancies in amorphous In–Ga–Zn oxide (In:Ga:Zn = 2:1:3)", "what_changes": "the site", "about": "These values are gathered from the members' own records, and the series may have further members that aren't given here. A pair of members is compared in the methods that have both. The methods disagree on it if two put it in opposite orders, each by more than any stated margin, and it's otherwise too close to tell if one is within that margin. Signs are counted likewise. A percentage is null where the mean size is within the margin. Agreement between methods doesn't show that they're right.", "quantities": [{"quantity": "the size of ¹¹⁵In's C_Q at a metal with a share of the trapped electrons at charge 0, in MHz", "methods_and_checks": ["Plane-wave PAW DFT in VASP 6.6.1, with the potentials In_d, Ga_d_GW, Zn, O and H, at 450 eV, in a periodic amorphous cell of about 72 metal atoms, made self-consistent at the one k-point (¼, ¼, ¼). Each run begins with a rough one in PBEsol, which in a charged cell gives a BRMIX warning, as it starts from neutral atoms. Every run is a single point at a structure that r²SCAN relaxed in our DFT code, in a cell that a learned potential had quenched. A defect's structure is a minimum from a search about one site. It needn't be the lowest there, nor its charge the stable one. The cell has one defect for about 100 O, and a uniform background cancels any charge. Its O are matched to the perfect film's by the least movement, which also names any vacant site, and a distance from the defect is from the nearest of that site and its H. r²SCAN and LAK are meta-GGAs, and HSE06 is a screened hybrid. A quadrupole coupling, as NMR sees it, is C_Q = eQV_zz/h, where V_zz is the largest principal value in size of the electric field gradient at the nucleus, with the atoms at rest and no spin. η is that tensor's asymmetry, from 0 to 1, and near 1 the sign of C_Q means little. Q is 2.85783 for ²H, −25.58 for ¹⁷O, 772 for ¹¹⁵In, 107 for ⁷¹Ga and 122 for ⁶⁷Zn, in mb (Pyykkö, Mol. Phys. 116, 1328, 2018), the last good to 8%. The cores are frozen, so their polarisation is left out. The atoms described are any H, any hydroxyl's O, the nearest metal to any H on metal and, where electrons are trapped, the nearby metal or pair of metals whose spheres gain most s electrons in r²SCAN. Beside an H, those must also match the metals that hold the electrons in our DFT code. If that leaves no O or no metal, the most changed one is added, which is that within 4 Å whose 1s level the defect moves most, up or down. In, Ga and Zn count as bonded to O within 2.65, 2.35 and 2.5 Å, and to H within 2.45, 2.2 and 2.25, and H to O within 1.3. Against PySCF's r²SCAN with all electrons in 11 small molecules, the gradients at In, Ga and Zn were on average 10 to 12% too small with the usual potentials, and 2 to 4% with semicore ones, which free the next s and p shells. With either they were about 4% too small at O, and 3% too large at H. In four cells of amorphous InGaZnO₄, semicore potentials raised In's by 10%, Ga's by 9% and Zn's by 4%. No value here is corrected for that. In five defects' cells with the usual potentials, a cutoff of 600 eV or four k-points moved an element's in r²SCAN by under 1% on average. No larger cell was tried, and no second code has repeated a film. Against seven measured couplings of Zn, Ga and O in crystalline oxides and hydroxides, r²SCAN's median miss was 20%, which misses our bar of 15%, LAK's 20% and HSE06's 18%. r²SCAN's were 20 to 26% too small at three Ga, 43% at the one Zn, and up to 17% too large at three O. With semicore potentials, which we tried afterwards, its median miss was 18%. We found none at In or H, or in a film."], "members": [{"note": "Its form leaves a lasting rearrangement of the film."}, {"member": "cell 1, site 117, In 20 (5 O)", "note": "Its form is shallow in r²SCAN, and may ionise in a larger cell.", "r²SCAN": 229.0, "LAK": 235.0, "HSE06": 246.0}, {"note": "Its form leaves a lasting rearrangement of the film.", "r²SCAN": 173.0, "LAK": 189.0, "HSE06": 192.0}, {"note": "Its form is shallow in r²SCAN, and may ionise in a larger cell.", "r²SCAN": 216.0, "LAK": 220.0, "HSE06": 233.0}, {"member": "cell 2, site 127, In 0 (5 O)", "note": "Its form is shallow in r²SCAN, and may ionise in a larger cell.", "r²SCAN": 237.0, "LAK": 249.0, "HSE06": 258.0}, {"member": "cell 2, site 155, In 14 (4 O)", "note": "Its form is shallow in r²SCAN, and may ionise in a larger cell. Its form leaves a lasting rearrangement of the film.", "r²SCAN": 352.0, "LAK": 367.0, "HSE06": 377.0}, {"r²SCAN": 365.0, "LAK": 372.0, "HSE06": 385.0}, {"member": "cell 3, site 74, In 9 (4 O)"}, {"member": "cell 4, site 117, In 17 (4 O)", "r²SCAN": 130.0, "HSE06": 146.0}, {"member": "cell 4, site 155, In 19 (4 O)", "note": "Its form is shallow in r²SCAN, and may ionise in a larger cell.", "r²SCAN": 233.0, "LAK": 237.0, "HSE06": 254.0}, {"member": "cell 5, site 154, In 9 (4 O)", "note": "Its form is shallow in r²SCAN, and may ionise in a larger cell. Its form leaves a lasting rearrangement of the film.", "r²SCAN": 244.0, "LAK": 257.0, "HSE06": 268.0}, {"member": "cell 5, site 73, In 21 (4 O)"}, {"member": "cell 5, site 73, In 8 (4 O)"}, {"member": "cell 5, site 88, In 19 (4 O)", "r²SCAN": 392.0, "LAK": 390.0}, {"member": "cell 6, site 119, In 10 (4 O)", "note": "Its form is shallow in r²SCAN, and may ionise in a larger cell.", "LAK": 199.0}, {"member": "cell 6, site 136, In 14 (4 O)", "r²SCAN": 233.0, "LAK": 235.0, "HSE06": 245.0}, {"note": "Its form leaves a lasting rearrangement of the film."}, {"r²SCAN": 287.0, "LAK": 295.0, "HSE06": 304.0}]}, {"quantity": "the size of ¹⁷O's C_Q at the most changed O within 4 Å at charge 0, in MHz", "methods_and_checks": ["Plane-wave PAW DFT in VASP 6.6.1, with the potentials In_d, Ga_d_GW, Zn, O and H, at 450 eV, in a periodic amorphous cell of about 72 metal atoms, made self-consistent at the one k-point (¼, ¼, ¼). Each run begins with a rough one in PBEsol, which in a charged cell gives a BRMIX warning, as it starts from neutral atoms. Every run is a single point at a structure that r²SCAN relaxed in our DFT code, in a cell that a learned potential had quenched. A defect's structure is a minimum from a search about one site. It needn't be the lowest there, nor its charge the stable one. The cell has one defect for about 100 O, and a uniform background cancels any charge. Its O are matched to the perfect film's by the least movement, which also names any vacant site, and a distance from the defect is from the nearest of that site and its H. r²SCAN and LAK are meta-GGAs, and HSE06 is a screened hybrid. A quadrupole coupling, as NMR sees it, is C_Q = eQV_zz/h, where V_zz is the largest principal value in size of the electric field gradient at the nucleus, with the atoms at rest and no spin. η is that tensor's asymmetry, from 0 to 1, and near 1 the sign of C_Q means little. Q is 2.85783 for ²H, −25.58 for ¹⁷O, 772 for ¹¹⁵In, 107 for ⁷¹Ga and 122 for ⁶⁷Zn, in mb (Pyykkö, Mol. Phys. 116, 1328, 2018), the last good to 8%. The cores are frozen, so their polarisation is left out. The atoms described are any H, any hydroxyl's O, the nearest metal to any H on metal and, where electrons are trapped, the nearby metal or pair of metals whose spheres gain most s electrons in r²SCAN. Beside an H, those must also match the metals that hold the electrons in our DFT code. If that leaves no O or no metal, the most changed one is added, which is that within 4 Å whose 1s level the defect moves most, up or down. In, Ga and Zn count as bonded to O within 2.65, 2.35 and 2.5 Å, and to H within 2.45, 2.2 and 2.25, and H to O within 1.3. Against PySCF's r²SCAN with all electrons in 11 small molecules, the gradients at In, Ga and Zn were on average 10 to 12% too small with the usual potentials, and 2 to 4% with semicore ones, which free the next s and p shells. With either they were about 4% too small at O, and 3% too large at H. In four cells of amorphous InGaZnO₄, semicore potentials raised In's by 10%, Ga's by 9% and Zn's by 4%. No value here is corrected for that. In five defects' cells with the usual potentials, a cutoff of 600 eV or four k-points moved an element's in r²SCAN by under 1% on average. No larger cell was tried, and no second code has repeated a film. Against seven measured couplings of Zn, Ga and O in crystalline oxides and hydroxides, r²SCAN's median miss was 20%, which misses our bar of 15%, LAK's 20% and HSE06's 18%. r²SCAN's were 20 to 26% too small at three Ga, 43% at the one Zn, and up to 17% too large at three O. With semicore potentials, which we tried afterwards, its median miss was 18%. We found none at In or H, or in a film."], "members": [{"note": "Its form leaves a lasting rearrangement of the film."}, {"member": "cell 1, site 117, O 106 (In2Zn)", "note": "Its form is shallow in r²SCAN, and may ionise in a larger cell.", "r²SCAN": 5.34, "LAK": 4.89, "HSE06": 5.54}, {"note": "Its form leaves a lasting rearrangement of the film.", "r²SCAN": 4.21, "LAK": 3.91, "HSE06": 4.4}, {"note": "Its form is shallow in r²SCAN, and may ionise in a larger cell.", "r²SCAN": 2.28, "LAK": 2.29, "HSE06": 2.45}, {"r²SCAN": 5.03, "LAK": 4.54, "HSE06": 5.37}, {"member": "cell 2, site 127, O 138 (Ga2Zn2)", "note": "Its form is shallow in r²SCAN, and may ionise in a larger cell.", "r²SCAN": 2.88, "LAK": 2.85, "HSE06": 2.91}, {"note": "Its form is shallow in r²SCAN, and may ionise in a larger cell. Its form leaves a lasting rearrangement of the film.", "r²SCAN": 3.27, "LAK": 3.2, "HSE06": 3.53}, {"r²SCAN": 5.07, "LAK": 4.69, "HSE06": 5.27}, {"r²SCAN": 1.76, "LAK": 1.67, "HSE06": 1.85}, {"r²SCAN": 3.12, "LAK": 2.95, "HSE06": 3.13}, {"member": "cell 3, site 74, O 73 (GaZn3)", "r²SCAN": 1.83, "LAK": 1.71, "HSE06": 1.82}, {"member": "cell 4, site 109, O 130 (In2Zn2)", "r²SCAN": 2.08, "LAK": 1.95, "HSE06": 2.15}, {"member": "cell 4, site 117, O 73 (In2Zn2)", "r²SCAN": 1.94, "LAK": 1.79, "HSE06": 2.1}, {"member": "cell 4, site 155, O 104 (InGaZn2)", "note": "Its form is shallow in r²SCAN, and may ionise in a larger cell.", "r²SCAN": 2.21, "LAK": 2.17, "HSE06": 2.23}, {"member": "cell 4, site 84, O 84 (In2Ga)", "r²SCAN": 2.37, "LAK": 2.19, "HSE06": 2.5}, {"r²SCAN": 5.69, "LAK": 5.28, "HSE06": 5.84}, {"member": "cell 5, site 154, O 141 (InGaZn2)", "note": "Its form is shallow in r²SCAN, and may ionise in a larger cell. Its form leaves a lasting rearrangement of the film.", "r²SCAN": 2.41, "LAK": 2.31, "HSE06": 2.55}, {"member": "cell 5, site 73, O 116 (In2Zn2)", "r²SCAN": 3.06, "LAK": 2.94, "HSE06": 3.11}, {"r²SCAN": 1.64, "LAK": 1.54, "HSE06": 1.69}, {"member": "cell 6, site 119, O 92 (InZn3)", "note": "Its form is shallow in r²SCAN, and may ionise in a larger cell.", "r²SCAN": 1.86, "LAK": 1.69, "HSE06": 1.92}, {"r²SCAN": 2.16, "LAK": 2.13, "HSE06": 2.31}, {"member": "cell 6, site 136, O 127 (In2Zn)", "r²SCAN": 4.87, "LAK": 4.53, "HSE06": 5.11}, {"note": "Its form leaves a lasting rearrangement of the film.", "r²SCAN": 3.67, "LAK": 3.39, "HSE06": 3.8}, {"r²SCAN": 3.48, "LAK": 3.31, "HSE06": 3.67}, {"r²SCAN": 3.02, "LAK": 2.9, "HSE06": 3.07}, {"member": "cell 7, site 72, O 147 (In4)", "r²SCAN": 2.65, "LAK": 2.4, "HSE06": 2.86}, {"member": "cell 7, site 80, O 133 (InGaZn2)", "r²SCAN": 3.63, "LAK": 3.45, "HSE06": 3.78}]}, {"quantity": "the size of ¹⁷O's C_Q at the most changed O within 4 Å at charge +2, in MHz", "methods_and_checks": ["Plane-wave PAW DFT in VASP 6.6.1, with the potentials In_d, Ga_d_GW, Zn, O and H, at 450 eV, in a periodic amorphous cell of about 72 metal atoms, made self-consistent at the one k-point (¼, ¼, ¼). Each run begins with a rough one in PBEsol, which in a charged cell gives a BRMIX warning, as it starts from neutral atoms. Every run is a single point at a structure that r²SCAN relaxed in our DFT code, in a cell that a learned potential had quenched. A defect's structure is a minimum from a search about one site. It needn't be the lowest there, nor its charge the stable one. The cell has one defect for about 100 O, and a uniform background cancels any charge. Its O are matched to the perfect film's by the least movement, which also names any vacant site, and a distance from the defect is from the nearest of that site and its H. r²SCAN and LAK are meta-GGAs, and HSE06 is a screened hybrid. A quadrupole coupling, as NMR sees it, is C_Q = eQV_zz/h, where V_zz is the largest principal value in size of the electric field gradient at the nucleus, with the atoms at rest and no spin. η is that tensor's asymmetry, from 0 to 1, and near 1 the sign of C_Q means little. Q is 2.85783 for ²H, −25.58 for ¹⁷O, 772 for ¹¹⁵In, 107 for ⁷¹Ga and 122 for ⁶⁷Zn, in mb (Pyykkö, Mol. Phys. 116, 1328, 2018), the last good to 8%. The cores are frozen, so their polarisation is left out. The atoms described are any H, any hydroxyl's O, the nearest metal to any H on metal and, where electrons are trapped, the nearby metal or pair of metals whose spheres gain most s electrons in r²SCAN. Beside an H, those must also match the metals that hold the electrons in our DFT code. If that leaves no O or no metal, the most changed one is added, which is that within 4 Å whose 1s level the defect moves most, up or down. In, Ga and Zn count as bonded to O within 2.65, 2.35 and 2.5 Å, and to H within 2.45, 2.2 and 2.25, and H to O within 1.3. Against PySCF's r²SCAN with all electrons in 11 small molecules, the gradients at In, Ga and Zn were on average 10 to 12% too small with the usual potentials, and 2 to 4% with semicore ones, which free the next s and p shells. With either they were about 4% too small at O, and 3% too large at H. In four cells of amorphous InGaZnO₄, semicore potentials raised In's by 10%, Ga's by 9% and Zn's by 4%. No value here is corrected for that. In five defects' cells with the usual potentials, a cutoff of 600 eV or four k-points moved an element's in r²SCAN by under 1% on average. No larger cell was tried, and no second code has repeated a film. Against seven measured couplings of Zn, Ga and O in crystalline oxides and hydroxides, r²SCAN's median miss was 20%, which misses our bar of 15%, LAK's 20% and HSE06's 18%. r²SCAN's were 20 to 26% too small at three Ga, 43% at the one Zn, and up to 17% too large at three O. With semicore potentials, which we tried afterwards, its median miss was 18%. We found none at In or H, or in a film."], "members": [{"note": "Its form leaves a lasting rearrangement of the film.", "r²SCAN": 1.77, "HSE06": 1.85}, {"member": "cell 1, site 117, O 118 (InZn3)", "r²SCAN": 1.43, "LAK": 1.29, "HSE06": 1.55}, {"note": "Its form lies over another that a wider search found at its site.", "r²SCAN": 4.36, "LAK": 4.26, "HSE06": 4.41}, {"r²SCAN": 4.41, "LAK": 4.14, "HSE06": 4.61}, {"r²SCAN": 1.91, "LAK": 1.8, "HSE06": 1.97}, {"note": "Its form lies over another that a wider search found at its site.", "r²SCAN": 2.18, "LAK": 2.06, "HSE06": 2.29}, {"member": "cell 2, site 127, O 72 (In2Zn2)", "note": "Its form leaves a lasting rearrangement of the film.", "r²SCAN": 3.45, "LAK": 3.36, "HSE06": 3.57}, {"member": "cell 2, site 155, O 100 (InZn3)", "r²SCAN": 1.38, "LAK": 1.4, "HSE06": 1.36}, {"r²SCAN": 1.85, "LAK": 1.79, "HSE06": 1.97}, {"r²SCAN": 3.68, "LAK": 3.51, "HSE06": 3.91}, {"member": "cell 3, site 135, O 135 (In3Zn)", "r²SCAN": 2.22, "LAK": 2.09, "HSE06": 2.37}, {"note": "Its form leaves a lasting rearrangement of the film.", "r²SCAN": 1.17, "LAK": 1.22, "HSE06": 1.15}, {"member": "cell 3, site 74, O 128 (InZn3)", "note": "Its form leaves a lasting rearrangement of the film. Its form lies over another that a wider search found at its site.", "r²SCAN": 1.78, "LAK": 1.67, "HSE06": 1.8}, {"member": "cell 4, site 109, O 91 (InZn2)", "r²SCAN": 4.58, "LAK": 4.37, "HSE06": 4.7}, {"member": "cell 4, site 117, O 100 (Zn3)", "note": "Its form leaves a lasting rearrangement of the film.", "r²SCAN": 2.22, "LAK": 2.09, "HSE06": 2.3}, {"member": "cell 4, site 155, O 104 (InGaZn2)", "r²SCAN": 2.0, "LAK": 2.0, "HSE06": 2.0}, {"member": "cell 4, site 84, O 75 (InZn3)", "note": "Its form lies over another that a wider search found at its site.", "r²SCAN": 4.05, "LAK": 3.8, "HSE06": 4.22}, {"member": "cell 5, site 106, O 83 (In2Ga)", "note": "Its form leaves a lasting rearrangement of the film.", "r²SCAN": 5.14, "LAK": 4.94, "HSE06": 5.31}, {"r²SCAN": 2.93, "LAK": 2.79, "HSE06": 3.07}, {"member": "cell 5, site 73, O 100 (In2GaZn2)", "r²SCAN": 1.02, "LAK": 1.0, "HSE06": 1.06}, {"member": "cell 5, site 88, O 102 (Zn4)", "note": "Its form leaves a lasting rearrangement of the film.", "r²SCAN": 1.22, "LAK": 1.11, "HSE06": 1.29}, {"member": "cell 6, site 119, O 80 (In3Ga)", "r²SCAN": 3.52, "LAK": 3.48, "HSE06": 3.57}, {"r²SCAN": 5.14, "LAK": 4.82, "HSE06": 5.35}, {"member": "cell 6, site 136, O 95 (In2Ga)", "r²SCAN": 6.19, "LAK": 5.82, "HSE06": 6.43}, {"note": "Its form leaves a lasting rearrangement of the film.", "r²SCAN": 3.25, "LAK": 2.96, "HSE06": 3.49}, {"r²SCAN": 1.92, "LAK": 1.86, "HSE06": 2.01}, {"r²SCAN": 1.83, "LAK": 1.75, "HSE06": 1.94}, {"note": "Its form lies over another that a wider search found at its site.", "r²SCAN": 2.37, "LAK": 2.38, "HSE06": 2.44}, {"member": "cell 7, site 72, from a later search, O 127 (InGaZn2)", "note": "Its form leaves a lasting rearrangement of the film.", "r²SCAN": 3.39, "LAK": 3.2, "HSE06": 3.58}, {"member": "cell 7, site 80, O 133 (InGaZn2)", "note": "Its form leaves a lasting rearrangement of the film. Its form lies over another that a wider search found at its site.", "r²SCAN": 2.61, "LAK": 2.45, "HSE06": 2.72}]}, {"quantity": "the size of ⁶⁷Zn's C_Q at the most changed metal within 4 Å at charge +2, in MHz", "methods_and_checks": ["Plane-wave PAW DFT in VASP 6.6.1, with the potentials In_d, Ga_d_GW, Zn, O and H, at 450 eV, in a periodic amorphous cell of about 72 metal atoms, made self-consistent at the one k-point (¼, ¼, ¼). Each run begins with a rough one in PBEsol, which in a charged cell gives a BRMIX warning, as it starts from neutral atoms. Every run is a single point at a structure that r²SCAN relaxed in our DFT code, in a cell that a learned potential had quenched. A defect's structure is a minimum from a search about one site. It needn't be the lowest there, nor its charge the stable one. The cell has one defect for about 100 O, and a uniform background cancels any charge. Its O are matched to the perfect film's by the least movement, which also names any vacant site, and a distance from the defect is from the nearest of that site and its H. r²SCAN and LAK are meta-GGAs, and HSE06 is a screened hybrid. A quadrupole coupling, as NMR sees it, is C_Q = eQV_zz/h, where V_zz is the largest principal value in size of the electric field gradient at the nucleus, with the atoms at rest and no spin. η is that tensor's asymmetry, from 0 to 1, and near 1 the sign of C_Q means little. Q is 2.85783 for ²H, −25.58 for ¹⁷O, 772 for ¹¹⁵In, 107 for ⁷¹Ga and 122 for ⁶⁷Zn, in mb (Pyykkö, Mol. Phys. 116, 1328, 2018), the last good to 8%. The cores are frozen, so their polarisation is left out. The atoms described are any H, any hydroxyl's O, the nearest metal to any H on metal and, where electrons are trapped, the nearby metal or pair of metals whose spheres gain most s electrons in r²SCAN. Beside an H, those must also match the metals that hold the electrons in our DFT code. If that leaves no O or no metal, the most changed one is added, which is that within 4 Å whose 1s level the defect moves most, up or down. In, Ga and Zn count as bonded to O within 2.65, 2.35 and 2.5 Å, and to H within 2.45, 2.2 and 2.25, and H to O within 1.3. Against PySCF's r²SCAN with all electrons in 11 small molecules, the gradients at In, Ga and Zn were on average 10 to 12% too small with the usual potentials, and 2 to 4% with semicore ones, which free the next s and p shells. With either they were about 4% too small at O, and 3% too large at H. In four cells of amorphous InGaZnO₄, semicore potentials raised In's by 10%, Ga's by 9% and Zn's by 4%. No value here is corrected for that. In five defects' cells with the usual potentials, a cutoff of 600 eV or four k-points moved an element's in r²SCAN by under 1% on average. No larger cell was tried, and no second code has repeated a film. Against seven measured couplings of Zn, Ga and O in crystalline oxides and hydroxides, r²SCAN's median miss was 20%, which misses our bar of 15%, LAK's 20% and HSE06's 18%. r²SCAN's were 20 to 26% too small at three Ga, 43% at the one Zn, and up to 17% too large at three O. With semicore potentials, which we tried afterwards, its median miss was 18%. We found none at In or H, or in a film."], "members": [{"note": "Its form leaves a lasting rearrangement of the film.", "r²SCAN": 33.5, "LAK": 34.3, "HSE06": 33.9}, {"note": "Its form lies over another that a wider search found at its site.", "r²SCAN": 35.3, "LAK": 36.0, "HSE06": 35.5}, {"r²SCAN": 16.9, "LAK": 17.1, "HSE06": 17.7}, {"r²SCAN": 55.6, "LAK": 56.7, "HSE06": 56.2}, {"member": "cell 2, site 127, Zn 71 (4 O)", "note": "Its form leaves a lasting rearrangement of the film.", "r²SCAN": 17.1, "LAK": 17.5, "HSE06": 17.6}, {"member": "cell 3, site 74, Zn 54 (3 O)", "note": "Its form leaves a lasting rearrangement of the film. Its form lies over another that a wider search found at its site.", "r²SCAN": 58.3, "LAK": 59.2, "HSE06": 58.8}, {"member": "cell 4, site 109, Zn 36 (3 O)", "r²SCAN": 50.5, "LAK": 51.4, "HSE06": 51.6}, {"member": "cell 4, site 117, Zn 49 (4 O)", "note": "Its form leaves a lasting rearrangement of the film.", "r²SCAN": 21.4, "LAK": 21.6, "HSE06": 22.6}, {"member": "cell 4, site 155, Zn 40 (4 O)", "r²SCAN": 21.1, "LAK": 21.4, "HSE06": 22.3}, {"member": "cell 4, site 84, Zn 59 (4 O)", "note": "Its form lies over another that a wider search found at its site.", "r²SCAN": 46.9, "LAK": 48.2, "HSE06": 47.2}, {"member": "cell 5, site 154, Zn 67 (4 O)", "r²SCAN": 31.7, "LAK": 32.3, "HSE06": 32.1}, {"member": "cell 5, site 73, Zn 59 (5 O)", "r²SCAN": 15.9, "LAK": 16.2, "HSE06": 16.5}, {"member": "cell 5, site 88, Zn 62 (4 O)", "note": "Its form leaves a lasting rearrangement of the film.", "r²SCAN": 33.5, "LAK": 34.1, "HSE06": 34.4}, {"note": "Its form leaves a lasting rearrangement of the film.", "r²SCAN": 40.1, "LAK": 41.0, "HSE06": 40.6}, {"member": "cell 7, site 72, Zn 52 (4 O)", "note": "Its form lies over another that a wider search found at its site.", "r²SCAN": 23.6, "LAK": 24.0, "HSE06": 23.9}, {"member": "cell 7, site 72, from a later search, Zn 41 (4 O)", "note": "Its form leaves a lasting rearrangement of the film.", "r²SCAN": 26.6, "LAK": 27.2, "HSE06": 27.2}, {"member": "cell 7, site 80, Zn 50 (3 O)", "note": "Its form leaves a lasting rearrangement of the film. Its form lies over another that a wider search found at its site.", "r²SCAN": 47.1, "LAK": 47.6, "HSE06": 49.1}], "agreement": {"margin": 0.2, "all methods": {"on_each_member's_sign": {"agree": 17, "disagree": 0}, "on_each_pair's_order": {"agree": 132, "disagree": 1, "too_close_to_tell": 3}}, "LAK against r²SCAN": {"on_each_member's_sign": {"agree": 17, "disagree": 0}, "on_each_pair's_order": {"agree": 132, "disagree": 0, "too_close_to_tell": 4}, "mean_difference": 0.629, "mean_absolute_difference_as_percent_of_the_mean_size": 1.9, "mean_absolute_difference_in_changes_between_members_as_percent_of_their_mean_size": 2.3}, "HSE06 against r²SCAN": {"on_each_member's_sign": {"agree": 17, "disagree": 0}, "on_each_pair's_order": {"agree": 133, "disagree": 0, "too_close_to_tell": 3}, "mean_difference": 0.712, "mean_absolute_difference_as_percent_of_the_mean_size": 2.1, "mean_absolute_difference_in_changes_between_members_as_percent_of_their_mean_size": 3.0}}}, {"quantity": "the size of ¹¹⁵In's C_Q at the most changed metal within 4 Å at charge +2, in MHz", "methods_and_checks": ["Plane-wave PAW DFT in VASP 6.6.1, with the potentials In_d, Ga_d_GW, Zn, O and H, at 450 eV, in a periodic amorphous cell of about 72 metal atoms, made self-consistent at the one k-point (¼, ¼, ¼). Each run begins with a rough one in PBEsol, which in a charged cell gives a BRMIX warning, as it starts from neutral atoms. Every run is a single point at a structure that r²SCAN relaxed in our DFT code, in a cell that a learned potential had quenched. A defect's structure is a minimum from a search about one site. It needn't be the lowest there, nor its charge the stable one. The cell has one defect for about 100 O, and a uniform background cancels any charge. Its O are matched to the perfect film's by the least movement, which also names any vacant site, and a distance from the defect is from the nearest of that site and its H. r²SCAN and LAK are meta-GGAs, and HSE06 is a screened hybrid. A quadrupole coupling, as NMR sees it, is C_Q = eQV_zz/h, where V_zz is the largest principal value in size of the electric field gradient at the nucleus, with the atoms at rest and no spin. η is that tensor's asymmetry, from 0 to 1, and near 1 the sign of C_Q means little. Q is 2.85783 for ²H, −25.58 for ¹⁷O, 772 for ¹¹⁵In, 107 for ⁷¹Ga and 122 for ⁶⁷Zn, in mb (Pyykkö, Mol. Phys. 116, 1328, 2018), the last good to 8%. The cores are frozen, so their polarisation is left out. The atoms described are any H, any hydroxyl's O, the nearest metal to any H on metal and, where electrons are trapped, the nearby metal or pair of metals whose spheres gain most s electrons in r²SCAN. Beside an H, those must also match the metals that hold the electrons in our DFT code. If that leaves no O or no metal, the most changed one is added, which is that within 4 Å whose 1s level the defect moves most, up or down. In, Ga and Zn count as bonded to O within 2.65, 2.35 and 2.5 Å, and to H within 2.45, 2.2 and 2.25, and H to O within 1.3. Against PySCF's r²SCAN with all electrons in 11 small molecules, the gradients at In, Ga and Zn were on average 10 to 12% too small with the usual potentials, and 2 to 4% with semicore ones, which free the next s and p shells. With either they were about 4% too small at O, and 3% too large at H. In four cells of amorphous InGaZnO₄, semicore potentials raised In's by 10%, Ga's by 9% and Zn's by 4%. No value here is corrected for that. In five defects' cells with the usual potentials, a cutoff of 600 eV or four k-points moved an element's in r²SCAN by under 1% on average. No larger cell was tried, and no second code has repeated a film. Against seven measured couplings of Zn, Ga and O in crystalline oxides and hydroxides, r²SCAN's median miss was 20%, which misses our bar of 15%, LAK's 20% and HSE06's 18%. r²SCAN's were 20 to 26% too small at three Ga, 43% at the one Zn, and up to 17% too large at three O. With semicore potentials, which we tried afterwards, its median miss was 18%. We found none at In or H, or in a film."], "members": [{"member": "cell 1, site 117, In 18 (5 O)", "r²SCAN": 340.0, "LAK": 336.0, "HSE06": 359.0}, {"note": "Its form lies over another that a wider search found at its site.", "r²SCAN": 380.0, "LAK": 377.0, "HSE06": 404.0}, {"member": "cell 2, site 155, In 3 (5 O)", "r²SCAN": 433.0, "LAK": 432.0}, {"r²SCAN": 394.0, "LAK": 391.0, "HSE06": 418.0}, {"r²SCAN": 638.0, "LAK": 625.0, "HSE06": 678.0}, {"member": "cell 3, site 135, In 20 (4 O)", "r²SCAN": 343.0, "LAK": 338.0, "HSE06": 364.0}, {"note": "Its form leaves a lasting rearrangement of the film.", "LAK": 281.0, "HSE06": 306.0}, {"member": "cell 5, site 106, In 17 (5 O)", "note": "Its form leaves a lasting rearrangement of the film.", "r²SCAN": 227.0, "LAK": 226.0, "HSE06": 242.0}, {"member": "cell 6, site 119, In 10 (6 O)", "r²SCAN": 120.0, "LAK": 118.0}, {"r²SCAN": 237.0, "LAK": 234.0, "HSE06": 251.0}, {"member": "cell 6, site 136, In 4 (5 O)", "r²SCAN": 188.0}, {"r²SCAN": 328.0, "LAK": 323.0, "HSE06": 343.0}, {"LAK": 140.0}]}, {"quantity": "the size of ⁷¹Ga's C_Q at a metal with a share of the trapped electrons at charge 0, in MHz", "methods_and_checks": ["Plane-wave PAW DFT in VASP 6.6.1, with the potentials In_d, Ga_d_GW, Zn, O and H, at 450 eV, in a periodic amorphous cell of about 72 metal atoms, made self-consistent at the one k-point (¼, ¼, ¼). Each run begins with a rough one in PBEsol, which in a charged cell gives a BRMIX warning, as it starts from neutral atoms. Every run is a single point at a structure that r²SCAN relaxed in our DFT code, in a cell that a learned potential had quenched. A defect's structure is a minimum from a search about one site. It needn't be the lowest there, nor its charge the stable one. The cell has one defect for about 100 O, and a uniform background cancels any charge. Its O are matched to the perfect film's by the least movement, which also names any vacant site, and a distance from the defect is from the nearest of that site and its H. r²SCAN and LAK are meta-GGAs, and HSE06 is a screened hybrid. A quadrupole coupling, as NMR sees it, is C_Q = eQV_zz/h, where V_zz is the largest principal value in size of the electric field gradient at the nucleus, with the atoms at rest and no spin. η is that tensor's asymmetry, from 0 to 1, and near 1 the sign of C_Q means little. Q is 2.85783 for ²H, −25.58 for ¹⁷O, 772 for ¹¹⁵In, 107 for ⁷¹Ga and 122 for ⁶⁷Zn, in mb (Pyykkö, Mol. Phys. 116, 1328, 2018), the last good to 8%. The cores are frozen, so their polarisation is left out. The atoms described are any H, any hydroxyl's O, the nearest metal to any H on metal and, where electrons are trapped, the nearby metal or pair of metals whose spheres gain most s electrons in r²SCAN. Beside an H, those must also match the metals that hold the electrons in our DFT code. If that leaves no O or no metal, the most changed one is added, which is that within 4 Å whose 1s level the defect moves most, up or down. In, Ga and Zn count as bonded to O within 2.65, 2.35 and 2.5 Å, and to H within 2.45, 2.2 and 2.25, and H to O within 1.3. Against PySCF's r²SCAN with all electrons in 11 small molecules, the gradients at In, Ga and Zn were on average 10 to 12% too small with the usual potentials, and 2 to 4% with semicore ones, which free the next s and p shells. With either they were about 4% too small at O, and 3% too large at H. In four cells of amorphous InGaZnO₄, semicore potentials raised In's by 10%, Ga's by 9% and Zn's by 4%. No value here is corrected for that. In five defects' cells with the usual potentials, a cutoff of 600 eV or four k-points moved an element's in r²SCAN by under 1% on average. No larger cell was tried, and no second code has repeated a film. Against seven measured couplings of Zn, Ga and O in crystalline oxides and hydroxides, r²SCAN's median miss was 20%, which misses our bar of 15%, LAK's 20% and HSE06's 18%. r²SCAN's were 20 to 26% too small at three Ga, 43% at the one Zn, and up to 17% too large at three O. With semicore potentials, which we tried afterwards, its median miss was 18%. We found none at In or H, or in a film."], "members": [{"note": "Its form is shallow in r²SCAN, and may ionise in a larger cell.", "r²SCAN": 13.8, "LAK": 13.8, "HSE06": 14.8}, {"member": "cell 2, site 127, Ga 27 (4 O)", "note": "Its form is shallow in r²SCAN, and may ionise in a larger cell.", "LAK": 12.3, "HSE06": 12.6}, {"r²SCAN": 17.6, "LAK": 19.7, "HSE06": 18.8}, {"member": "cell 4, site 109, Ga 30 (3 O)", "r²SCAN": 14.7, "LAK": 15.7, "HSE06": 15.6}, {"member": "cell 5, site 106, Ga 26 (3 O)", "r²SCAN": 25.1, "LAK": 26.1, "HSE06": 26.0}, {"member": "cell 7, site 72, Ga 31 (3 O)", "r²SCAN": 16.1, "LAK": 17.7, "HSE06": 16.8}, {"member": "cell 7, site 80, Ga 33 (3 O)", "r²SCAN": 22.8, "LAK": 24.2, "HSE06": 24.2}]}, {"quantity": "the size of ⁶⁷Zn's C_Q at a metal with a share of the trapped electrons at charge 0, in MHz", "methods_and_checks": ["Plane-wave PAW DFT in VASP 6.6.1, with the potentials In_d, Ga_d_GW, Zn, O and H, at 450 eV, in a periodic amorphous cell of about 72 metal atoms, made self-consistent at the one k-point (¼, ¼, ¼). Each run begins with a rough one in PBEsol, which in a charged cell gives a BRMIX warning, as it starts from neutral atoms. Every run is a single point at a structure that r²SCAN relaxed in our DFT code, in a cell that a learned potential had quenched. A defect's structure is a minimum from a search about one site. It needn't be the lowest there, nor its charge the stable one. The cell has one defect for about 100 O, and a uniform background cancels any charge. Its O are matched to the perfect film's by the least movement, which also names any vacant site, and a distance from the defect is from the nearest of that site and its H. r²SCAN and LAK are meta-GGAs, and HSE06 is a screened hybrid. A quadrupole coupling, as NMR sees it, is C_Q = eQV_zz/h, where V_zz is the largest principal value in size of the electric field gradient at the nucleus, with the atoms at rest and no spin. η is that tensor's asymmetry, from 0 to 1, and near 1 the sign of C_Q means little. Q is 2.85783 for ²H, −25.58 for ¹⁷O, 772 for ¹¹⁵In, 107 for ⁷¹Ga and 122 for ⁶⁷Zn, in mb (Pyykkö, Mol. Phys. 116, 1328, 2018), the last good to 8%. The cores are frozen, so their polarisation is left out. The atoms described are any H, any hydroxyl's O, the nearest metal to any H on metal and, where electrons are trapped, the nearby metal or pair of metals whose spheres gain most s electrons in r²SCAN. Beside an H, those must also match the metals that hold the electrons in our DFT code. If that leaves no O or no metal, the most changed one is added, which is that within 4 Å whose 1s level the defect moves most, up or down. In, Ga and Zn count as bonded to O within 2.65, 2.35 and 2.5 Å, and to H within 2.45, 2.2 and 2.25, and H to O within 1.3. Against PySCF's r²SCAN with all electrons in 11 small molecules, the gradients at In, Ga and Zn were on average 10 to 12% too small with the usual potentials, and 2 to 4% with semicore ones, which free the next s and p shells. With either they were about 4% too small at O, and 3% too large at H. In four cells of amorphous InGaZnO₄, semicore potentials raised In's by 10%, Ga's by 9% and Zn's by 4%. No value here is corrected for that. In five defects' cells with the usual potentials, a cutoff of 600 eV or four k-points moved an element's in r²SCAN by under 1% on average. No larger cell was tried, and no second code has repeated a film. Against seven measured couplings of Zn, Ga and O in crystalline oxides and hydroxides, r²SCAN's median miss was 20%, which misses our bar of 15%, LAK's 20% and HSE06's 18%. r²SCAN's were 20 to 26% too small at three Ga, 43% at the one Zn, and up to 17% too large at three O. With semicore potentials, which we tried afterwards, its median miss was 18%. We found none at In or H, or in a film."], "members": [{"member": "cell 2, site 155, Zn 60 (3 O)", "note": "Its form is shallow in r²SCAN, and may ionise in a larger cell. Its form leaves a lasting rearrangement of the film.", "r²SCAN": 21.1, "LAK": 21.4, "HSE06": 21.5}, {"member": "cell 4, site 109, Zn 55 (3 O)", "r²SCAN": 8.4, "LAK": 9.0, "HSE06": 9.5}, {"member": "cell 4, site 84, Zn 42 (2 O)", "r²SCAN": 36.5, "LAK": 37.8, "HSE06": 38.0}, {"member": "cell 4, site 84, Zn 59 (3 O)", "r²SCAN": 21.7, "LAK": 22.2, "HSE06": 21.9}, {"member": "cell 5, site 88, Zn 62 (2 O)", "r²SCAN": 44.4, "LAK": 45.3, "HSE06": 45.6}, {"r²SCAN": 19.2, "LAK": 20.3, "HSE06": 20.2}, {"note": "Its form leaves a lasting rearrangement of the film.", "r²SCAN": 14.7, "LAK": 15.6, "HSE06": 15.5}], "agreement": {"margin": 0.2, "all methods": {"on_each_member's_sign": {"agree": 7, "disagree": 0}, "on_each_pair's_order": {"disagree": 0}}, "LAK against r²SCAN": {"on_each_member's_sign": {"agree": 7, "disagree": 0}, "on_each_pair's_order": {"disagree": 0}, "mean_difference": 0.8, "mean_absolute_difference_as_percent_of_the_mean_size": 3.4, "mean_absolute_difference_in_changes_between_members_as_percent_of_their_mean_size": 2.9}, "HSE06 against r²SCAN": {"on_each_member's_sign": {"agree": 7, "disagree": 0}, "on_each_pair's_order": {"disagree": 0}, "mean_difference": 0.886, "mean_absolute_difference_as_percent_of_the_mean_size": 3.7, "mean_absolute_difference_in_changes_between_members_as_percent_of_their_mean_size": 3.8}}}]}